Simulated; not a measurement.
{"formula": "YB3O6", "space_group": "Ibam", "property": "point defect", "of": {"defect": "Dy on Y's site"}, "method": {"name": "HSE06 supercell at one k-point, with the atoms held where r²SCAN left them after a search in PBEsol, and corrected for its size, with the 4f electrons of Dy held in the core, as many as Dy³⁺ has", "program": "VASP 6.6.1, with our DFT code for the band gap and the permittivities, and pydefect 0.10.1 for the correction", "known_error": "This sort of defect wasn't checked systematically, but donors' levels deeper than 0.1 eV were 0.3 eV from measured ones on average, and anion vacancies' 0.5 eV; any level at which the 4f shell of Dy gains or loses an electron is missing, and so is any charge that needs one."}, "notes": ["Charges from +2 to −2 were calculated, in a supercell of 80 atoms whose images lie 9.8 Å apart. There, at one mean-value k-point, away from Γ, VASP relaxed 17 defect structures with PBEsol, and then, with r²SCAN, the best at each charge that the defect held. A relaxation stops, often at its first step in the second functional, once it is predicted to gain under 4 meV more in the first or 8 meV in the second, and that gain is counted. One that runs out of steps may have up to 50 meV left. The size correction (after Kumagai and Oba) uses a static permittivity of 7.4 to 8.9 by axis.", "An electron that might trap itself beside it wasn't sought.", "The remaining notes are on the crystal's structure and ground state.", "The gap in r²SCAN is typically 20 to 30% too narrow, by our tests."], "caution": "Some of these results are doubtful; see the notes after them.", "values": {"stable_charges": null, "transition_levels": null}, "structure": {"cell": {"a": 6.062, "b": 8.327, "c": 7.759}, "sites": [["Y", "4a", 0, 0, 0.25], ["B", "4b", 0.5, 0, 0.25], ["B", "8j", 0.1199, 0.3142, 0], ["O", "8j", 0.0664, 0.1588, 0], ["O", "16k", 0.1529, 0.3997, 0.1519]], "relaxed_in": "r²SCAN", "starting_structure": "a calculated one from the Materials Project"}, "ground_state": {"method": "r²SCAN", "program": "our DFT code", "energy_above_hull_meV_per_atom": 0, "magnetic_order": "none"}, "notes_on_the_results": {"notes": ["VASP then ran HSE06 on two of the defect's structures and on the perfect cell, with the atoms held. Those are the states that were stable in r²SCAN or might become so, and the hybrid hasn't tested any other charge. The valence-band top is the perfect cell's highest level, moved by r²SCAN's step from its k-point to the true top, and the gap of 6.9 eV is HSE06's by our DFT code.", "Its levels in HSE06 aren't settled, since the study in r²SCAN, with self-interaction taken out, traps a hole on it, and the hybrid binds it less than that study does, and by under 0.6 eV if at all, on a structure from that study.", "Counting from the valence-band top, the study from r²SCAN's energies, in the same gap, has (+1/0) at 0.52 eV. That study's energy at a charge of +1 isn't plain r²SCAN's, whose self-interaction tends to spread a carrier. The trapped hole's energy is taken from its orbital, as calculated in the same structure without that carrier. Not all of that study's levels are settled.", "These further numbers aren't settled. By HSE06's own states, at +1 and 0, (+1/0) lies 0.11 eV inside the valence band, and the charge is 0 throughout the gap. The energy of so spread a hole depends on the cell. At its one k-point, the perfect crystal's highest filled level lies 0.15 eV below the valence-band top, and the hole gains up to 0.17 eV by exchange with itself.", "Another form of this crystal is 1 meV per atom lower, so this one may be unstable to a distortion that this supercell can't hold.", "The remaining notes are on the crystal's structure and ground state.", "The crystal's relaxation began in space group C2/c with 20 atoms in the primitive cell, and ended within 0.03 Å of the higher symmetry of space group Ibam."]}, "run_times": {"this_property": ["Our DFT code, r²SCAN single point (20 atoms, 45 k-points): 13 s on 4 vCPUs (Intel Xeon).", "Our DFT code, r²SCAN single point (20 atoms, 6×6×6 k-mesh): 7 s on 16 vCPUs (AMD EPYC).", "Our DFT code, HSE06 single point with band energies (20 atoms, 3×3×3 k-mesh, bands at 1 k-point): 21 s on 16 vCPUs (AMD EPYC).", "Our DFT code, r²SCAN single point with band energies (20 atoms, 100 k-points, bands at 4 k-points): 10 s on 4 vCPUs (Intel Xeon).", "Our DFT code, r²SCAN DFPT Γ-point phonons, permittivity and Born charges with their ground state (20 atoms, 45 k-points, further k-points of its own for the field's response): 19 s on 16 vCPUs (AMD EPYC).", "pydefect, finite-size charge corrections, 20 runs: 2 to 4 s each on 4 vCPUs, summing to 54 s.", "Its runs, timed or not, include those on the perfect crystal, and the semilocal search for the defect's structures."]}}